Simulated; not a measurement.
{"formula": "Cr2F7", "space_group": "Imma", "property": "effective masses", "method": {"name": "r²SCAN+U without spin–orbit coupling or phonons, as the bare bands' conductivity masses, averaged over each edge's carriers at 300 K", "program": "The DFT code and BoltzTraP2 26.3.1"}, "notes": ["A carrier's mass is the harmonic mean over directions.", "The distance to the next band is the least at one k-point, among the states within 0.1 eV of the edge.", "The masses are averaged over magnetic domains.", "The moments are held in their order, which a real crystal may have lost at 300 K. Another order, even of nearly the same energy, can halve or double a heavy mass.", "Values are capped at 50 mₑ. A heavier mass is only rough, and the interpolation's noise can make it far too light.", "These masses can depend strongly on the U, and with the same U two codes differed by a quarter in one of our tests. Real carriers in such a crystal may hop as small polarons, which are left out.", "The remaining notes are on the crystal's structure and ground state.", "In our tests on five chlorides and bromides, the gap in r²SCAN with a U was up to 1.5 eV too narrow. We have tested no fluoride, whose gap may be several eV too narrow.", "r²SCAN+U can choose the wrong magnetic order, or give one to a crystal that really has none."], "caution": "Some of these results are doubtful; see the notes after them.", "structure": {"cell": {"a": 7.162, "b": 10.532, "c": 6.381}, "sites": [["Cr", "4a", 0, 0, 0], ["Cr", "4c", 0.25, 0.25, 0.25], ["F", "4e", 0, 0.25, 0.3508], ["F", "8h", 0, 0.0372, 0.7345], ["F", "16j", 0.1863, 0.1235, 0.047]], "relaxed_in": "r²SCAN+U (U = 1 eV on Cr)", "starting_structure": "a guess, made by putting other elements into another crystal's structure, and relaxing or resizing it with learned potentials"}, "values": {"electron_mass_mₑ": "over 50", "electron_masses_by_direction_mₑ": {"along b": "over 50", "along c": "over 50", "along a": "over 50"}, "electron_density_of_states_mass_mₑ": 32, "effective_density_of_conduction_states_at_300_K_per_cm3": 4.5e+21, "distance_to_the_next_conduction_band_of_its_spin_eV": 0.0, "hole_mass_mₑ": "over 50", "hole_masses_by_direction_mₑ": {"along b": "over 50", "along c": "over 50", "along a": "over 50"}, "hole_density_of_states_mass_mₑ": 26, "effective_density_of_valence_states_at_300_K_per_cm3": 3.3e+21, "distance_to_the_next_valence_band_of_its_spin_eV": 0.04}, "ground_state": {"method": "r²SCAN+U", "program": "dft", "energy_above_hull_meV_per_atom": 26, "magnetic_order": "antiferromagnetic"}, "notes_on_the_results": {"notes": ["Electrons: 270 mₑ along b, 380 along c and 2100 along a, with a harmonic mean of 440. Their density-of-states mass, with all bands and valleys, is 31.6 mₑ. At the edge's own wavevector, the next band of its spin lies 0.02 eV higher. Among the states within 0.1 eV of the edge, that vertical distance falls to zero.", "Holes: 120 mₑ along b, 640 along c and 1300 along a, with a harmonic mean of 280. Their density-of-states mass, with all bands and valleys, is 25.7 mₑ. At the edge's own wavevector, the next band of its spin lies 0.07 eV lower. Among the states within 0.1 eV of the edge, that vertical distance falls to about 0.04 eV.", "The gap of these bands, 1.02 eV, is well under HSE06's, 3.03, but HSE06 can overstate the gaps of such compounds, so either may be the nearer.", "The magnetic cell is twice as large as the crystal's primitive cell. That folds the bands, so the next band can be the same one, brought from another wavevector.", "The remaining notes are on the crystal's structure and ground state.", "Another structure of this formula, one built by analogy with a form of Mn₂F₇, in space group P2_1, lies 19 meV per atom below the crystal."], "on_the_method": {"known_error": "We have no test on magnets or on bands as narrow as its electrons' and holes', whose masses depend strongly on the functional and the U, and whose real carriers often hop as small polarons."}}, "run_times": {"this_property": ["r²SCAN+U single point with band energies, 5 runs (36 atoms, 80 k-points, spin-polarised): from 54 s (bands at 1 k-point) to 5.2 min (bands at 320 k-points) on 16 vCPUs (AMD EPYC), summing to 14 min.", "BoltzTraP2, band interpolation and Boltzmann transport (36 atoms, 14 bands, 42 irreducible k-points): 4 s on 4 vCPUs (Intel Xeon).", "Together these used 3.6 vCPU-hours."]}}